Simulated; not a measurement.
{"material": "amorphous Co₈₁B₁₉", "nominal_atomic_percent": {"B": 19.0, "Co": 81.0}, "how_its_cells_were_made": "The learned potential PET-OMat-S 1.0 cooled 4 melts of about 100 atoms (starting temperature 2500 to 2700 K) at 68 to 73 K/ps, with its pressure corrected to DFT's, to 45% of their starting temperature, and then to 300 K in a few ps. VASP, in r²SCAN at one k-point, with collinear spin from a ferromagnetic start, then relaxed each glass's atoms and volume at 0 K. So fast a quench leaves more disorder than a real glass has, and the composition may really crystallise or unmix.", "cell": "Number 4 of 4. One cell's values scatter about the glass's.", "atoms_in_the_cell": {"B": 19, "Co": 81}, "structure": {"method": "A learned potential's quench, relaxed in r²SCAN by VASP.", "cubic_cell_side_angstrom": 9.951, "positions_angstrom": {"B": [[1.58, 6.31, 4.38], [5.58, 7.16, 6.88], [9.08, 6.5, 6.35], [4.04, 7.5, 1.16], [9.89, 4.83, 5.88], [4.06, 6.45, 9.44], [7.06, 7.59, 1.93], [5.36, 7.03, 2.35], [1.98, 9.29, 3.78], [7.19, 2.54, 9.58], [0.65, 1.78, 5.0], [8.89, 4.08, 4.53], [9.92, 7.29, 0.36], [6.19, 3.9, 6.69], [3.63, 0.48, 0.18], [3.91, 1.81, 4.07], [0.48, 9.55, 7.54], [2.23, 4.87, 0.69], [5.63, 9.53, 5.21]], "Co": [[9.08, 4.24, 2.4], [3.34, 7.18, 3.07], [5.83, 4.05, 0.1], [8.8, 2.14, 3.95], [0.79, 1.78, 7.93], [5.38, 9.19, 1.07], [4.03, 5.41, 1.38], [4.92, 5.32, 3.54], [8.28, 1.72, 7.97], [3.61, 4.59, 8.99], [9.51, 2.99, 6.27], [2.56, 2.53, 5.53], [3.88, 9.76, 4.21], [7.44, 2.57, 1.72], [6.6, 0.31, 6.85], [2.53, 7.89, 5.16], [7.01, 3.9, 3.81], [3.68, 6.41, 7.15], [9.94, 0.05, 3.87], [6.08, 8.33, 8.44], [5.24, 3.3, 2.33], [3.42, 3.07, 0.79], [3.12, 5.19, 5.05], [5.97, 1.33, 3.51], [5.85, 6.85, 0.32], [5.83, 2.41, 8.02], [1.78, 0.2, 5.79], [9.29, 0.65, 6.15], [7.84, 4.96, 5.94], [9.18, 3.06, 9.92], [8.04, 8.12, 0.1], [1.91, 1.37, 3.38], [4.14, 3.85, 6.89], [3.91, 1.18, 2.12], [7.04, 6.43, 3.88], [9.81, 7.3, 8.22], [9.7, 4.94, 7.99], [2.63, 9.21, 1.75], [9.63, 1.52, 1.83], [7.6, 0.14, 4.66], [3.45, 2.27, 8.52], [8.39, 9.07, 7.76], [5.68, 5.46, 8.21], [1.22, 8.79, 9.5], [0.91, 3.74, 4.25], [7.58, 6.67, 7.73], [1.82, 4.12, 7.05], [0.26, 5.3, 0.44], [7.2, 7.97, 5.79], [2.52, 0.26, 8.13], [1.2, 3.25, 1.74], [7.7, 0.12, 2.0], [1.46, 3.53, 9.27], [1.7, 1.22, 0.52], [9.53, 6.04, 4.32], [1.65, 5.39, 2.66], [5.02, 3.3, 4.85], [5.59, 5.52, 5.75], [4.27, 8.88, 6.71], [7.21, 2.38, 5.8], [4.86, 0.33, 8.55], [1.22, 6.23, 6.34], [6.09, 8.74, 3.38], [7.63, 3.97, 8.15], [3.6, 8.37, 9.34], [4.44, 1.28, 6.21], [7.96, 5.61, 9.83], [0.93, 7.76, 3.19], [9.45, 0.45, 9.59], [4.86, 7.48, 4.86], [3.12, 3.55, 3.21], [1.93, 6.19, 8.8], [2.01, 7.04, 1.02], [8.87, 6.62, 1.96], [5.47, 1.69, 0.53], [8.5, 8.24, 3.56], [2.0, 8.14, 7.37], [6.77, 5.22, 1.87], [9.92, 8.27, 5.69], [0.01, 9.05, 1.53], [7.08, 0.38, 9.48]]}}, "density": {"method": "The volume that VASP's r²SCAN gave after the learned potential's quench.", "known_error": "Against 31 measured amorphous metals it was 3% high on average, and its root-mean-square error in a change was 9%.", "g_per_cm3": 8.39}}